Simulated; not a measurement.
{"formula": "YAu", "space_group": "Pm-3m", "property": "relaxed structure and ground state", "method": {"name": "PBEsol", "program": "dft", "in_general": "The crystal is relaxed with density functional theory in a plane-wave PAW code, using PBEsol, a GGA functional, with spin. DFT starts from a learned potential's guess (PET-MAD or PET-OMat) where that lies near the starting structure, and from the starting structure too where the guess goes far. A few collinear magnetic orders are tried wherever a moment survives, and the relaxation keeps the starting symmetry unless such an order lowers it. All this is at 0 K, for perfectly ordered crystals, without zero-point energy, spin–orbit coupling, a Hubbard U or long-range dispersion forces."}, "structure": {"cell": {"a": 3.55}, "sites": [["Y", "1a", 0, 0, 0], ["Au", "1b", 0.5, 0.5, 0.5]], "relaxed_in": "PBEsol", "starting_structure": "a measured one from the Crystallography Open Database", "before_relaxation": {"space_group": "Pm-3m", "cell": {"a": 3.559}, "sites": [["Y", "1a", 0, 0, 0], ["Au", "1b", 0.5, 0.5, 0.5]]}}, "values": {"volume_Å3_per_atom": 22.38, "density_g_per_cm3": 10.61, "formation_energy_eV_per_atom": -0.869, "band_gap_eV": 0.0, "magnetic_order": "none"}, "measured": ["Measured at an unlisted temperature: a = 3.559 Å (Chao et al., Journal of Applied Physics, 1963; COD 1510318). The relaxed volume is 0.8% smaller."], "notes_on_the_results": {"notes": ["Relaxed YAu: space group Pm-3m, 2 atoms in the primitive cell, 22.38 Å³ per atom, 10.61 g/cm³", "Neighbours: Y has 8 Au at 3.07 Å and 6 Y at 3.55 Å. Au has 8 Y at 3.07 Å and 6 Au at 3.55 Å.", "Formation energy: −0.869 eV per atom, from hcp Y (space group P6_3/mmc) and fcc Au (space group Fm-3m).", "Magnetism: no moments. No lower state came from starting with parallel or opposed spins.", "Band gap (PBEsol): none, so it is a metal. The density of states at the Fermi level, averaged over about 0.1 eV, is 0.58 per eV per atom."]}, "run_times": {"this_calculation": ["PBEsol single point, 10 runs: from 1 s (2 atoms, 256 k-points, spin-polarised) to 4 s (4 atoms, 686 k-points, spin-polarised, light settings) on 4 vCPUs (AMD EPYC), summing to 19 s.", "PBEsol relaxation, 2 runs (2 atoms): 3 s (2,048 k-points, 5 steps) and 5 s (4,394 k-points, 4 steps) on 4 vCPUs (AMD EPYC).", "PBEsol single point with band energies (2 atoms, 11×11×11 k-mesh, bands at 176 k-points): 2 s on 4 vCPUs (AMD EPYC).", "Together these used 1.9 vCPU-minutes."]}}